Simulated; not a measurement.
{"formula": "RhTeS", "space_group": "P2_1/c", "property": "optical response and colour of a metal", "method": {"name": "r²SCAN", "program": "dft", "known_error": "In our tests on 21 metals, its reflectance near 633 nm missed the measured one by 4 percentage points in the median, but by 19 to 28 in copper, TiN and AuAl₂, and in an earlier test by 38 in VN."}, "notes": ["The spectrum is that of independent particles, without local fields or spin–orbit coupling. The free electrons' damping isn't calculated, but taken as 0.1 eV. The transitions between bands are smeared by 0.1 eV, and their lifetimes, which would smooth peaks and dips, are left out.", "A reflectance is a flat surface's at normal incidence, and the colour is that of its mirror reflection in daylight. They and ε are means over polarisations. The film is free-standing and has that mean ε, and the sunlight is AM1.5G. The sphere is far smaller than the wavelength, and a value for a range is a mean over photon energy.", "The lowest plasmon is taken as the first energy at which ε₁ rises through zero with an ε₂ under 2, or under 5 if that zero is sharp. The strongest peak of energy loss can lie far higher. Over 8 eV ε₁ often grazes zero, so the plasmon can be many eV wide, and another zero could have counted. Its energy hasn't been tested against measurement."], "values": {"unscreened_plasma_energy_of_free_electrons_eV": 2.41, "least_unscreened_plasma_energy_over_polarisations_eV": 2.3, "polarisation_of_plasmon_and_onset": "in the direction in which the crystal conducts best", "lowest_plasmon_eV": 20.59, "interband_onset_eV": null, "reflectance_percent": {"450 nm": 48, "550 nm": 46, "633 nm": 45, "650 nm": 44}, "permittivity_at_633_nm": {"ε1": 14, "ε2": 16}, "interband_ε2": {"0.5 eV": 66, "0.75 eV": 36, "1 eV": 16, "1.25 eV": 9.4, "1.5 eV": 8.1, "2 eV": 17, "3 eV": 18, "5 eV": 7.1}, "colour_CIELAB": {"L*": 74, "a*": 0, "b*": -2, "C*": 2}, "sunlight_absorbed_by_an_opaque_piece_percent": 52, "daylight_through_a_10_nm_film_percent": 24, "width_of_hyperbolic_range_eV": 0.0, "absorption_of_a_small_sphere_in_water_um2_per_um3": {"400 to 700 nm": 9.9, "700 to 1350 nm": 7.7}, "mean_interband_ε2_from_800_to_2500_nm": 23}, "structure": {"cell": {"a": 6.523, "b": 6.035, "c": 6.373, "beta": 106.83}, "sites": [["Rh", "4e", 0.2295, 0.0169, 0.2461], ["Te", "4e", 0.3558, 0.6245, 0.1558], ["S", "4e", 0.1318, 0.1285, 0.8643]], "relaxed_in": "r²SCAN", "starting_structure": "a calculated one from the Alexandria database"}, "ground_state": {"method": "r²SCAN", "program": "dft", "energy_above_hull_meV_per_atom": 106, "magnetic_order": "none"}, "notes_on_the_results": {"notes": ["The free electrons' plasma energy is 2.41 eV (2.6 nearly perpendicular to the ab plane, 2.3 at 9° from a and 2.3 along b). The plasmon is given for light polarised in the direction in which the crystal conducts best. That polarisation's ε₁ first rises through zero at 1.29 eV, but with an ε₂ of 8.9 that is too damped to count as a plasmon. The lowest zero that is sharp, or has little loss, is the plasmon at 20.59 eV.", "Up to 8 eV, the mean ε₂ of the transitions between bands has a local peak of 18 at 2.7 eV. For light polarised in the direction in which the crystal conducts best, the ε₂ of the transitions between bands is already over 1 at 0.3 eV, the lowest energy that is looked at, so no onset is given. A clear window, in which it stays under 1 just above the plasmon, is looked for only where the plasmon lies under 5 eV.", "At 633 nm, depending on the polarisation, the reflectance runs from 42 to 50%, a contrast of 8 points.", "Between 0.5 and 5 eV, a small sphere of it in water absorbs with its most prominent peak at 1.25 eV, where its cross-section for each volume is 12 μm² per μm³ and ε is −1.4 + 9.9i for the polarisation that absorbs most. By 5 eV that cross-section has risen further, to 74. The sphere's plasmon needs ε₁ near −3.5 and a small ε₂.", "From 6.03 eV to 7.24 eV, ε₁ is negative for one polarisation and positive for another, and that is the widest of several such stretches. But to count as hyperbolic it has to be larger in size than ε₂ in both, and no such range is 0.05 eV wide. Within that stretch it comes nearest at 6.24 eV, where ε is −0.92 + 4.3i at 36° from a and 0.73 + 3.3i at 52° from c."]}, "run_times": {"this_property": ["r²SCAN single point with independent-particle optics (12 atoms, 240 k-points, 120-point k-mesh for the optics, 170 bands, k·p interpolation between the k-points): 61 s on 16 vCPUs (Intel Xeon)."]}}